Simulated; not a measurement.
{"formula": "CrMnAs", "space_group": "F-43m", "property": "orbital make-up of the electronic states", "method": {"name": "r²SCAN, with Löwdin's projections of the states", "program": "our DFT code", "known_error": "In our tests on 61 crystals, our DFT code and VASP agreed within 0.05 eV on a centre and 1 point on a share nine times in ten, but another choice of orbitals often changes a share by 10 to 60% of itself, and typically moves a centre by 0.1 eV, or by 0.3 for an early metal's d and 0.7 for a metal's p."}, "notes": ["Our DFT code projects the states on free atoms' orbitals, made orthogonal by Löwdin's method, and our own script averages over energy, so counts and shares are approximate.", "A shell's centre is the mean energy of the middle 80% of its filled states, over all its element's atoms, and its marks are the means around their 10% and 90% points. Its count includes its share of the bonds, so a formally empty shell has one too.", "Energies are from the Fermi level, and states are counted down to −12 eV, or −17 for Cr 3d, As 4s and As 4p. A shell may have gaps between its marks, so its centre is a mean and needn't be a level. Weight in a distant band can pull a mark far out, and the centre too.", "Densities of states are of both spins, and are converged to about 5%, except beside narrow peaks and in dips. Those at the Fermi level are averaged over about 0.1 eV, so beside a steep edge they take in its tail.", "The rest of the states lies in shells that aren't named, such as most elements' outer s, or in no orbital, as between the atoms. Most metals' empty p shells aren't projected on, so their neighbours' counts and shares take in part of that weight.", "The remaining notes are on the crystal's structure and ground state.", "r²SCAN puts the magnetic metals Cr, Fe and Co too low in energy beside many of their compounds, so one that has been made can seem unstable, most of all where that element is among its competing phases.", "r²SCAN can give a metal moments that are too large, or that the real one lacks, and can choose the wrong order.", "r²SCAN's large moments on Cr or Mn made several metals' volumes over 5% too large in our tests."], "caution": "The crystal's structure or ground state is in some doubt; see the notes after the results.", "values": {"filled_shells": {"Cr 3d": {"electrons_per_atom": 4.9, "centre_eV": -2.14, "lower_mark_eV": -4.3, "upper_mark_eV": -0.8}, "Mn 3d": {"electrons_per_atom": 5.7, "centre_eV": -3.02, "lower_mark_eV": -4.7, "upper_mark_eV": -1.3}, "As 4s": {"electrons_per_atom": 1.7, "centre_eV": -11.74, "lower_mark_eV": -12.3, "upper_mark_eV": -7.4}, "As 4p": {"electrons_per_atom": 4.1, "centre_eV": -3.9, "lower_mark_eV": -5.8, "upper_mark_eV": -1.2}}, "states_at_the_fermi_level_per_eV_per_atom": 0.42, "mean_states_per_eV_per_atom_in_ranges_from_the_fermi_level": {"−1.5 to 0 eV": 0.6, "−0.3 to 0 eV": 0.42, "0 to 0.3 eV": 0.43, "0 to 1.5 eV": 0.5}, "shares_at_the_fermi_level_percent": {"Cr 3d": 41, "Mn 3d": 33, "As 4p": 17, "As 4s": 2, "the rest": 8}, "states_at_the_fermi_level_per_eV_per_atom_of_its_element": {"Cr 3d": 0.51, "Mn 3d": 0.41, "As 4s": 0.02, "As 4p": 0.21}}, "structure": {"cell": {"a": 5.819}, "sites": [["Cr", "4a", 0, 0, 0], ["Mn", "4c", 0.25, 0.25, 0.25], ["As", "4b", 0.5, 0.5, 0.5]], "relaxed_in": "r²SCAN", "starting_structure": "a calculated one from the Open Quantum Materials Database"}, "ground_state": {"method": "r²SCAN", "program": "our DFT code", "energy_above_hull_meV_per_atom": 143, "magnetic_order": "ferrimagnetic"}, "notes_on_the_results": {"notes": ["Within 1.5 eV of the Fermi level the density of states, per eV and atom and averaged over about 0.1 eV, is highest (0.97) at the upper end of that range. Within 1.5 eV of the Fermi level it is lowest (0.18) at +0.60 eV.", "The remaining notes are on the crystal's structure and ground state.", "Another structure of this formula, one from the Materials Project in space group P4/nmm, lies 115 meV per atom below the crystal."]}, "run_times": {"this_property": ["Our DFT code, r²SCAN single point with density of states (3 atoms, 11×11×11 k-mesh, 20×20×20 k-mesh for the density of states, spin-polarised): 63 s on 4 vCPUs (Intel Xeon)."]}}